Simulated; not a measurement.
{"formula": "Bi2P4O13", "space_group": "C2/c", "property": "Seebeck coefficient against doping and temperature", "of": {"carriers": "electrons"}, "method": {"name": "Boltzmann equation at a constant relaxation time, on r²SCAN's bands with spin–orbit coupling", "program": "The DFT code and BoltzTraP2 26.3.1", "known_error": "In our only tests with gaps over 1 eV in r²SCAN, on three oxides and TiCoSb, whose gaps reach 2.2 eV, it fell short of all 14 measured coefficients, typically by a third. Our checks add no k-points between the lines that a note describes, so a value can occasionally be off by several times what they show, above all where many bands cross near an edge, as in a supercell."}, "notes": ["Each mass is that of one parabolic band with as many electrons and the same conductivity or Seebeck coefficient.", "While one sign of carrier conducts, the coefficient depends on how the relaxation time changes with energy, and not on its length. The second set of values has scattering in proportion to the density of states, which in doped crystals missed measurements by more, nearly always falling short, and sometimes had the wrong sign.", "The highest power factor is sought among the dopings of 10¹⁷ to 10²¹ per cm³ that give the coefficient the carriers' own sign, and leave the Fermi level within 0.5 eV of the gap.", "Doping only moves the Fermi level in the static crystal's bands, which is crude at 10²¹ per cm³. Phonon drag and polarons are left out, and whether the crystal can be so doped or so heated isn't calculated.", "The remaining notes are on the crystal's structure and ground state.", "With spin–orbit coupling a gap in r²SCAN is usually too narrow, so it needn't be nearer the real one than the gap without."], "caution": "Some of these results are doubtful; see the notes after them.", "values": {"net_doping_per_cm3": [1e+18, 1e+19, 1e+20, 1e+21], "seebeck_coefficient_microvolt_per_K": {"300 K": [-669, -471, -272, -74], "600 K": [-722, -524, -325, -128], "900 K": [-757, -559, -360, -164]}, "seebeck_coefficient_with_scattering_by_density_of_states_microvolt_per_K": {"300 K": [-657, -459, -261, -69], "600 K": [-710, -512, -313, -113], "900 K": [-744, -545, -347, -149]}, "seebeck_coefficient_by_axis_microvolt_per_K": {"best conducting": {"300 K": [-665, -467, -268, -81], "600 K": [-727, -529, -331, -138], "900 K": [-766, -568, -370, -175]}, "second": {"300 K": [-674, -476, -276, -66], "600 K": [-714, -516, -317, -114], "900 K": [-743, -544, -346, -145]}, "third": {"300 K": [-683, -484, -287, -97], "600 K": [-748, -550, -352, -158], "900 K": [-784, -585, -387, -190]}}, "conductivity_over_relaxation_time_1e18_per_ohm_m_s": {"300 K": [0.012, 0.12, 1.1, 8.3], "600 K": [0.0078, 0.077, 0.76, 6.2], "900 K": [0.0058, 0.058, 0.57, 4.9]}, "conductivity_over_relaxation_time_by_axis_1e18_per_ohm_m_s": {"best conducting": {"300 K": [0.019, 0.19, 1.8, 13], "600 K": [0.013, 0.13, 1.3, 10], "900 K": [0.0099, 0.099, 0.97, 8.5]}, "second": {"300 K": [0.015, 0.15, 1.5, 11], "600 K": [0.01, 0.1, 0.98, 7.7], "900 K": [0.0071, 0.071, 0.69, 5.7]}, "third": {"300 K": [0.00053, 0.0053, 0.052, 0.44], "600 K": [0.00042, 0.0042, 0.042, 0.38], "900 K": [0.00036, 0.0036, 0.035, 0.33]}}, "fermi_level_above_the_conduction_band_bottom_eV": {"300 K": [-0.15, -0.09, -0.03, 0.05], "600 K": [-0.35, -0.23, -0.11, 0.03], "900 K": [-0.57, -0.39, -0.21, -0.01]}, "conductivity_mass_in_electron_masses": {"300 K": [2.4, 2.4, 2.5, 3.4], "600 K": [3.6, 3.6, 3.7, 4.6], "900 K": [4.9, 4.9, 5.0, 5.8]}, "seebeck_mass_in_electron_masses": {"300 K": [3.9, 3.9, 3.8, 2.6], "600 K": [2.9, 2.9, 2.9, 2.5], "900 K": [2.6, 2.6, 2.5, 2.3]}, "highest_power_factor_over_relaxation_time_1e10_W_per_m_K2_s": {"300 K": 9.9, "600 K": 12, "900 K": 13}, "doping_at_that_power_factor_per_cm3": {"300 K": 3e+20, "600 K": 5e+20, "900 K": 7e+20}, "seebeck_coefficient_at_that_power_factor_microvolt_per_K": {"300 K": -192, "600 K": -193, "900 K": -193}, "gap_of_these_bands_eV": 4.37}, "structure": {"cell": {"a": 12.035, "b": 6.906, "c": 13.291, "beta": 106.4}, "sites": [["Bi", "8f", 0.1963, -0.0003, 0.0597], ["P", "8f", 0.0105, 0.3569, 0.3632], ["P", "8f", 0.2303, 0.4942, 0.1592], ["O", "4e", 0, 0.267, 0.25], ["O", "8f", 0.0018, 0.1941, 0.4343], ["O", "8f", 0.0966, 0.4994, 0.1569], ["O", "8f", 0.112, 0.4926, 0.3935], ["O", "8f", 0.1999, 0.0061, 0.7272], ["O", "8f", 0.2476, 0.1802, 0.9025], ["O", "8f", 0.249, 0.3276, 0.5988]], "relaxed_in": "r²SCAN", "starting_structure": "a measured one from the Crystallography Open Database"}, "ground_state": {"method": "r²SCAN", "program": "dft", "energy_above_hull_meV_per_atom": 0, "magnetic_order": "none"}, "notes_on_the_results": {"notes": ["The bands have a gap of 4.37 eV, against a gap of 5.37 eV without spin–orbit coupling.", "The sums count the calculated bands' states within 1.2 eV of the band edges, with BoltzTraP2's limit on the Fermi function's argument (fd._FD_XMAX) set to 60. For the second set, our script finds the mean squared velocity at each energy in bins of 0.005 meV, on up to eight randomly shifted k-meshes.", "BoltzTraP2 interpolated the bands from 1,062 k-points that symmetry leaves distinct, and misses further points near the edges by about 1 meV. The crystal's lattice planes lie up to 12.8 Å apart, so each k-point near a band edge was put on a line of 16 across the zone, at right angles to those planes. As a check, the sums were repeated with lines of half as many, and with a Fourier series that is smoother from one line to the next, each time with other random shifts. That changes the given tables of Seebeck coefficients and conductivities by 1% or less, with a coefficient's size taken as at least 86 μV/K and at most 500.", "The values without an axis are for grains of all orientations side by side. In so low a symmetry the axes are the conductivity's principal ones, which are found anew at each doping and temperature. It can conduct under 5% as well along the third as it does at best, so the coefficient there is of little use.", "The remaining notes are on the crystal's structure and ground state.", "Without spin–orbit coupling, a wide gap in r²SCAN of an oxide of Bi is typically within about 10% of the measured edge of absorption."]}, "run_times": {"this_property": ["r²SCAN+SOC single point with band energies, 2 runs (38 atoms, 24 k-points): 26 s (bands at 23 k-points) and 81 s (bands at 119 k-points) on 16 vCPUs (AMD EPYC).", "r²SCAN+SOC single point with band energies, 7 runs (38 atoms, 24 k-points, bands at 138 k-points): 2.1 to 7.5 min each on 16 vCPUs (Intel Xeon), summing to 39 min.", "BoltzTraP2, band interpolation and Boltzmann transport, 3 runs (38 atoms, 23 bands): from 20 s (534 irreducible k-points) to 34 s (1,062 irreducible k-points) on 4 vCPUs (AMD EPYC), summing to 80 s.", "Together these used 11 vCPU-hours."]}}